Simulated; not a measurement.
{"formula": "ScTaO4", "space_group": "P2/c", "property": "point defect", "of": {"defect": "O vacancy", "site": ["O", "4g", 0.2824, 0.3932, 0.0646]}, "method": {"name": "r²SCAN supercell at one k-point, searched from several starting structures in PBEsol, corrected for its size, and set against HSE06's band edges, with the energies of the states that are stable or nearly so from a larger supercell of 240 atoms", "program": "VASP 6.6.1, with our DFT code for the band edges and the permittivity, and pydefect 0.10.1 for the correction", "known_error": "Seven anion vacancies' levels were 0.6 eV from measured ones on average; formation energies were 0.5 eV off for Schottky and Frenkel pairs, nearly all in halides, and a like calculation of neutral oxygen vacancies was 0.8 eV off; those tests had no larger supercell."}, "notes": ["An element's sites are numbered in the order in which the structure lists them. In such a compound of Ta, HSE06's gap may be too wide as well as too narrow, and the levels' depths err with it. The edges' error also passes into the formation energies of charged states, and of those with a shallow or localised carrier.", "The remaining notes are on the crystal's structure and ground state.", "In a wide-gap oxide of Ti, V, Nb, Ta, Mo or W, the gap in r²SCAN is typically 0 to 15% below the measured edge of absorption, by our tests."], "caution": "Some of these results are doubtful; see the notes after them.", "structure": {"cell": {"a": 4.806, "b": 5.69, "c": 5.111, "beta": 91.41}, "sites": [["Sc", "2e", 0, 0.177, 0.25], ["Ta", "2f", 0.5, 0.6777, 0.25], ["O", "4g", 0.2358, 0.1159, 0.5944], ["O", "4g", 0.2824, 0.3932, 0.0646]], "relaxed_in": "r²SCAN", "starting_structure": "a calculated one from the Materials Project"}, "values": {"host_band_gap_eV": 5.8, "stable_charges": [2, 1, 0, -1], "further_charges_may_be_stable": true, "transition_levels": [{"charges": "+2/+1", "above_valence_band_eV": 3.65, "below_conduction_band_eV": 2.15}, {"charges": "+1/0", "above_valence_band_eV": 3.99, "below_conduction_band_eV": 1.81}, {"charges": "0/-1", "above_valence_band_eV": 5.08, "below_conduction_band_eV": 0.72}], "formation_energy_with_fermi_level_at_valence_band_top_eV": {"+2": -5.62, "+1": -1.96, "0": 2.03, "-1": 7.11}, "formation_energy_with_fermi_level_in_mid_gap_eV": 0.19, "growth_for_these_energies": {"favours_the_defect": "most", "chemical_potentials_from_elements_at_0_K_eV": {"O": -4.5}, "in_equilibrium_with": ["elemental Ta", "solid Sc₂O₃ from the Materials Project"]}, "opposite_growth": {"chemical_potentials_from_elements_at_0_K_eV": {"O": -1.1}, "in_equilibrium_with": ["O₂ gas at 1000 K and 1 bar"], "adds_to_formation_energy_eV": 3.4}, "unpaired_electrons": {"+2": 0, "+1": 1, "0": 0, "-1": 1}, "capture_of_a_carrier": {"charge_before": 1, "captures": "hole", "zero_phonon_line_eV": 3.66, "relaxation_energy_eV": 1.26, "mean_phonon_energy_meV": 54, "huang_rhys_factor": 23.4, "classical_barrier_to_nonradiative_capture_eV": 1.13, "emission_peak_if_radiative_eV": 2.39, "emission_width_at_300_K_eV": 0.7}}, "ground_state": {"method": "r²SCAN", "program": "our DFT code", "energy_above_hull_meV_per_atom": 0, "magnetic_order": "none"}, "notes_on_the_results": {"notes": ["Charges from +2 to −4 were calculated, in a supercell of 96 atoms whose images lie 11.2 Å apart. There, at one mean-value k-point, away from Γ, VASP relaxed 30 defect structures with PBEsol, and then, with r²SCAN, the best at each charge that the defect held. A relaxation stops, often at its first step in the second functional, once it is predicted to gain under 4 meV more in the first or 8 meV in the second, and that gain is counted. One that runs out of steps may have up to 50 meV left. The size correction (after Kumagai and Oba) uses a static permittivity of 19 to 28 by axis. Each of two sites of O had its own search through the charges. The numbers here are for the site O2, on which the defect costs least in r²SCAN, to within 0.1 eV, in mid-gap.", "Aligned by the mean electrostatic potential, HSE06's valence-band top lies 0.70 eV below r²SCAN's, and its conduction-band bottom 0.45 eV above r²SCAN's, whose gap is 4.65 eV with the supercell's settings. These values leave out spin–orbit coupling, which hardly changes the ground state's gap. Unless it is said below, a deep level stays put while those edges move, so its depth changes by that edge's shift.", "With r²SCAN, VASP also relaxed the states that are stable or nearly so in a larger supercell, of 240 atoms whose images lie 15.4 Å apart, and corrected them likewise. That changed their energies by −0.07 eV at +2, −0.02 eV at +1, −0.01 eV at 0, +0.01 eV at −1, +0.03 eV at −2, +0.08 eV at −3 and +0.14 eV at −4. The results include those changes, while the structures, the relaxation that follows a capture and any other state's energy are the first cell's. Counting from the valence-band top, the first cell alone gave (+2/+1) at 3.61 eV; (+1/0) at 3.98 eV; (0/−1) at 5.06 eV; (−1/−3) at 5.10 eV; (−3/−4) at 5.40 eV. Not all of that is settled.", "At a charge of +2, its 2 nearest Ta (at first 1.98 to 2.14 Å away) move about 0.25 Å outwards, and its nearest Sc (at first 2.08 Å away) moves about 0.3 Å outwards. At a charge of +1, with one unpaired electron and 39% of the atoms' spin on one Ta, its 2 nearest Ta (at first 1.98 to 2.14 Å away) move about 0.1 Å outwards, and its nearest Sc (at first 2.08 Å away) moves about 0.1 Å outwards. At a charge of 0, its 2 nearest Ta (at first 1.98 to 2.14 Å away) move about 0.05 Å inwards, and its nearest Sc (at first 2.08 Å away) moves by under 0.05 Å on average. At a charge of −1, with one unpaired electron and 62% of the atoms' spin on two Ta, its 2 nearest Ta (at first 1.98 to 2.14 Å away) move about 0.1 Å inwards, and its nearest Sc (at first 2.08 Å away) moves about 0.05 Å inwards. At a charge of −3, with one unpaired electron and 72% of the atoms' spin on two Ta, its 2 nearest Ta (at first 1.98 to 2.14 Å away) move about 0.3 Å inwards, and its nearest Sc (at first 2.08 Å away) moves about 0.1 Å inwards.", "At a charge of +1 the defect can capture a hole from the valence-band top, which frees 3.66 eV. The atoms then move, by 4.0 amu^½ Å in mass-weighted distance, and give 1.26 eV to phonons, so the emission peaks at 2.39 eV. Of that relaxation, 0.31 eV is the correction for the cell's size, mostly for the ions' polarisation beyond it. The motion and its forces are only those within the cell. By the forces that set off that motion, the phonons' mean energy is 54 meV, and so the Huang–Rhys factor is 23. That makes the band 0.61 eV wide at half its height in the cold, and 0.70 eV at 300 K. The two states' parabolas cross 1.1 eV up, which is the classical barrier to capture without light. Any error in HSE06's gap passes into these energies. Stiff modes rule the phonons' mean energy, so the Huang–Rhys factor is a lower bound. The hole is taken from its band's edge, though by this method it first traps itself in this crystal, by 0.59 eV, which would lower the zero-phonon line by as much. In our tests in GaN, this method's emission peaks were 0.15 to 0.9 eV too low.", "At a charge of −3 or −4 the defect has more electrons than its kind usually holds. The extra electrons may be trapped on the host's atoms beside it, and no run shows whether they would be lower if trapped far away.", "The levels on the other site are only for information, and are from r²SCAN's energies in the first supercell, counted from HSE06's valence-band top. On O1 it costs 0.09 eV more in mid-gap, and has (+2/+1) at 3.75 eV; (+1/0) at 4.28 eV; (0/−1) at 5.02 eV; (−1/−2) at 5.39 eV; (−2/−3) at 5.52 eV. Another site is within 0.1 eV of the cheapest somewhere in the gap, and its donor level may differ from the reported site's by over 0.25 eV, so the real crystal may have both sites' levels.", "At a charge of −3, but for the move of the conduction-band bottom to HSE06's, electrons are bound hardly more deeply than in the perfect crystal, if at all, and may lie on the host. So that charge isn't counted. Whether a charge more negative than −1 is stable isn't known, since that turns on an energy that this method can't give.", "These numbers aren't settled, and are only for information. With the Fermi level at the valence-band top, the formation energy came out at 12.25 eV at a charge of −2, 17.37 eV at −3 and 22.83 eV at −4. Counted from the valence-band top, the runs put the level (−1/−3) at 5.13 eV and the level (−3/−4) at 5.46 eV.", "O₂ is taken as no richer than at 1000 K and 1 bar, and all else is at 0 K. With the Fermi level less than 2.81 eV above the valence-band top its energy is below zero, so it would form until it had pushed the Fermi level back.", "The remaining notes are on the crystal's structure and ground state.", "Learned potentials relaxed some other structures of this formula and put them higher, and DFT didn't calculate them, so one may still be lower."]}, "run_times": {"this_property": ["Our DFT code, r²SCAN single point (12 atoms, 72 k-points): 14 s on 4 vCPUs (AMD EPYC 7R43).", "Our DFT code, HSE06 single point with band energies (12 atoms, 40 k-points, bands at 13 k-points): 68 s on 16 vCPUs (AMD EPYC).", "Our DFT code, r²SCAN single point with band energies (12 atoms, 144 k-points, bands at 4 k-points): 10 s on 4 vCPUs (AMD EPYC).", "Our DFT code, r²SCAN DFPT Γ-point phonons, permittivity and Born charges with their ground state (12 atoms, 72 k-points, further k-points of its own for the field's response): 18 s on 16 vCPUs (AMD EPYC).", "pydefect, finite-size charge corrections, 46 runs: 2 to 4 s each on 4 vCPUs, summing to 2.1 min.", "Its runs, timed or not, include those on the perfect crystal, and any on an element, but not those behind its hull of competing phases."]}}